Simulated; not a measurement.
{"formula": "YMgCu4", "space_group": "F-43m", "property": "dilute substitutional solute", "of": {"solute": "Ru"}, "method": {"name": "r²SCAN supercell, relaxed in a fixed cell and corrected for its strain", "program": "dft", "known_error": "In pure non-magnetic metals, plain r²SCAN missed 22 measured heats of solution by 0.13 eV on average and up to 0.5, 32 changes of volume by 0.6 Å³ and up to 3.8, with transition metals' the worst, and 18 bindings with a vacancy by 0.07 eV and up to 0.2, and all three heats at saturation were 0.3 to 0.7 eV too high; no compound was checked."}, "notes": ["One atom of Ru took the place of one of Cu or Mg or Y in a supercell of 48 atoms that repeats every 10.1 Å, and the atoms were relaxed in the fixed cell. Each of three unlike sites was calculated."], "values": {"replaces": "Cu", "heat_of_solution_from_its_element_eV": 0.01, "chemical_potential_of_the_replaced_atom_for_that_heat_from_its_element_eV": -0.24, "heat_of_solution_at_saturation_eV": 0.24, "change_of_volume_Å3_per_solute_atom": 1.4}, "structure": {"cell": {"a": 7.169}, "sites": [["Y", "4a", 0, 0, 0], ["Mg", "4c", 0.25, 0.25, 0.25], ["Cu", "16e", 0.6236, 0.6236, 0.6236]], "relaxed_in": "r²SCAN", "starting_structure": "a calculated one from the Materials Project"}, "ground_state": {"method": "r²SCAN", "program": "dft", "energy_above_hull_meV_per_atom": 0, "magnetic_order": "none"}, "notes_on_the_results": {"notes": ["Its heat of solution on Cu is 0.01 eV, counted from hcp Ru (space group P6_3/mmc). That is for the growth of the host that favours the solute most, with a chemical potential, counted from the element at 0 K, of −0.24 eV for Cu, in equilibrium with solid Y₂MgCu₂ from the Materials Project and solid Y₅Mg₁₃Cu₅ from the Materials Project. The heat would be 0.55 eV on Mg and 1.65 eV on Y, in the growth that favours each. So those differences needn't be site preferences. The Ru prefers the site of Cu to that of Mg by 0.80 eV where the host is grown poorest in Cu, the site of Cu to that of Mg by 0.44 eV where it is poorest in Mg, and the site of Cu to that of Mg by 0.54 eV where it is poorest in Y. At saturation the heat on Cu is 0.24 eV, with chemical potentials, counted from the elements at 0 K, of −0.08 eV for Ru and −0.10 eV for Cu, in equilibrium with solid MgCu₂ from the Materials Project and solid YRu₂ from the Materials Project. The higher the heat at saturation, the less dissolves.", "With the Ru on Cu, relaxing moves the nearest atoms: 6 Cu by 0.03 Å outwards; 3 Mg by 0.04 Å inwards; 3 Y by 0.01 Å inwards. The Ru stays on the site, and as nearest neighbours has 6 Cu at 2.55 to 2.59 Å, 3 Mg at 2.93 Å and 3 Y at 2.97 Å. By the cell's stress and the host's bulk modulus, each atom of Ru would swell the crystal by 1.4 Å³, or 9% of a mean atom's volume. The Ru has next to no moment.", "On Mg the Ru would change the volume by −7.8 Å³, has next to no moment, and has 4 Y at 2.93 Å and 12 Cu at 2.98 Å. On Y it would change the volume by −13.7 Å³, has a moment of 1.18 μB, and has 4 Mg at 2.81 Å and 12 Cu at 2.92 Å.", "No site between the atoms was calculated. Each cell was relaxed again after the Ru had been pushed 0.3 Å off its place, so that no symmetry could hold it. That gained no more than 0.02 eV. A lower form may still have been missed. Zero-point motion and the entropy of vibrations are left out."]}, "run_times": {"this_property": ["Choice of a supercell: 3 s on 16 vCPUs (AMD EPYC).", "r²SCAN single point, 3 runs (6 atoms, 12×12×12 k-mesh): 17 to 19 s each on 4 vCPUs (Intel Xeon), summing to 53 s.", "r²SCAN single point, 6 runs (48 atoms): from 42 s (6×6×6 k-mesh) to 3.8 min (6×6×6 k-mesh, spin-polarised) on 16 vCPUs (Intel Xeon), summing to 9.2 min.", "r²SCAN relaxation in a fixed cell, 10 runs (48 atoms, 3×3×3 k-mesh): from 20 s (4 steps) to 4.7 min (spin-polarised, 5 steps) on 16 vCPUs (Intel Xeon), summing to 12 min.", "Together these used 5.9 vCPU-hours.", "Its runs, timed or not, include those on the perfect crystal, but not any shared ones behind its elements' energies and its competing phases."]}}